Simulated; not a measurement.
{"formula": "BaLa2ZnO5", "space_group": "I4/mcm", "property": "the electronic and static permittivities, Born charges and optical vibrations at Γ", "method": {"name": "the dielectric response, starting from the crystal as relaxed in r²SCAN+D4", "program": "our DFT code", "run_in": "r²SCAN+D4", "as_run": ["Our DFT code calculated the response to a field by perturbation theory in r²SCAN, and the vibrations at Γ from displacements in r²SCAN+D4, for the relaxed crystal."], "by_quantity": ["birefringence: r²SCAN, of the electrons alone, at long wavelengths; in size", "electronic permittivity: r²SCAN", "refractive index: r²SCAN, of the electrons alone, at long wavelengths"], "in_general": "Perturbation theory gives the electronic permittivity and, except in most magnets, the Born charges. Where it can't take the ground state's functional, another stands in. Harmonic vibrations give the ions' part. Against measurements, r²SCAN's electronic permittivity was typically 5% off (HSE06's 2%), at worst 31% high or 66% low, and the top frequency 3%. Across 120 crystals, r²SCAN's static permittivity was typically 4% off below 20, and 21% above. Our DFT code gives the electrons' response and force constants. A repeat uses VASP. Our own scripts take slopes where runs give only forces or Berry phases, impose symmetry and sum rules, find the modes, and apply Gonze and Lee's formulas."}, "notes": ["Our DFT code calculated the response to a field by perturbation theory in r²SCAN, and the vibrations at Γ from displacements in r²SCAN+D4, for the relaxed crystal."], "structure": {"cell": {"a": 6.886, "c": 11.558}, "sites": [["Ba", "4a", 0, 0, 0.25], ["La", "8h", 0.1744, 0.6744, 0], ["Zn", "4b", 0, 0.5, 0.25], ["O", "4c", 0, 0, 0], ["O", "16l", 0.1455, 0.6455, 0.366]], "relaxed_in": "r²SCAN+D4", "starting_structure": "a measured one from the Crystallography Open Database"}, "values": {"electronic_permittivity": "4.46 (in r²SCAN)", "static_permittivity": 29.9, "refractive_index": "2.112 (in r²SCAN)", "birefringence": "0.029 (in r²SCAN)", "lowest_optical_vibration_at_Γ_in_cm⁻¹": 68, "highest_vibration_at_Γ_without_the_longitudinal_shift_in_cm⁻¹": 627, "highest_vibration_at_Γ_with_the_longitudinal_shift_in_cm⁻¹": 631}, "notes_on_the_results": {"notes": ["Electronic permittivity ε∞, with the ions held: 4.50 in the plane of a and b and 4.38 along c, with a mean of 4.46. Well below the gap and above the vibrations, the mean gives a refractive index of 2.112, and the birefringence is 0.029, with the lower index for a field along c.", "Born charges in e, as means over directions: Ba +2.70 (principal values +2.53, +2.53 and +3.04), La +4.13 (principal values +3.62, +4.19 and +4.60), Zn +1.99 (principal values +1.71, +1.71 and +2.56), O1 −2.73 (principal values −3.10, −3.10 and −1.99), O2 −2.56 (principal values −3.17, −2.28 and −2.23).", "Static permittivity, with the ions free and the cell held: 32.6 in the plane of a and b and 24.4 along c, with a mean of 29.9. Of the 25.4 that the ions add to the mean, 7.68 comes from the vibration at 135 cm⁻¹ (kinetic energy 46% La, 31% Zn and 21% O), 6.37 from that at 167 cm⁻¹ (52% O and 48% La) and 3.36 from that at 208 cm⁻¹ (51% O and 39% Zn). The lowest vibration that adds 0.1 or more is at 95 cm⁻¹ (70% Ba and 27% La), and adds 0.50. The polar vibrations' mean frequency, weighted by what each adds and taken over inverse squares, is 151 cm⁻¹.", "Optical vibrations at Γ, without the longitudinal shift, run from 68 to 627 cm⁻¹, and number 51. The lowest one's kinetic energy is 72% Ba and 28% La, and the highest one's 100% O. With the field that a long polar wave brings, the highest frequency in any direction is 631 cm⁻¹, and that vibration's kinetic energy is 87% O."]}, "run_times": {"this_calculation": ["Our DFT code, r²SCAN+D4 finite-difference Γ-point phonons with their ground state (18 atoms, 32 k-points): 49 s on 16 vCPUs (AMD EPYC).", "Our DFT code, r²SCAN DFPT permittivity and Born charges with their ground state (18 atoms, 32 k-points, 32-point k-mesh for the density and further k-points of its own for the field's response): 9 s on 16 vCPUs (AMD EPYC).", "Together these used 15 vCPU-minutes."]}}